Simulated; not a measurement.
{"formula": "Mg2InSbO6", "space_group": "R3", "property": "Pockels effect", "method": {"name": "r²SCAN perturbation theory for χ⁽²⁾, the Raman tensors, the Born charges and the vibrations at Γ, in a clamped cell at 0 K and at low optical frequency", "program": "The DFT code, with our own scripts for combining those by Veithen, Gonze and Ghosez's formula", "known_error": "In our tests on ten bulk crystals with gaps over 1.5 eV in r²SCAN, a main entry was typically 16% from the measured one and 0.6 to 1.3 times it, but three or four times off against films of AlN and GaN, and other entries were rougher."}, "notes": ["r is in Voigt's notation, with x along a and z along c. Symmetry gives the entries that aren't listed, and all change sign in the inverted crystal.", "Each largest value is over all polarisations of the light and directions of the field. The field's sense, which isn't given, is the one that makes r positive, and its parts' signs follow that.", "A field E changes the refractive index n by −n³rE/2.", "The values leave out spin–orbit coupling.", "The remaining notes are on the crystal's structure and ground state.", "The gap in r²SCAN is typically 20 to 30% too narrow, by our tests."], "values": {"largest_r_pm_per_V": 2.12, "largest_n3r_pm_per_V": 15.2, "largest_n3r_over_the_permittivity_along_the_field_pm_per_V": 1.27, "of_the_largest_r": {"light_polarised": "along a", "field": "at θ = 17° from z and φ = −45° from x", "electrons_part_pm_per_V": 0.04, "ions_part_pm_per_V": 2.08, "clamped_permittivity_along_the_field": 12.2, "vibrations_that_give_most": [{"frequency_cm-1": 305, "part_pm_per_V": 1.35, "kinetic_energy": "65% on Mg and 35% on O"}, {"frequency_cm-1": 261, "part_pm_per_V": 0.83, "kinetic_energy": "46% on Mg, 28% on O and 20% on Sb"}, {"frequency_cm-1": 170, "part_pm_per_V": 0.51, "kinetic_energy": "57% on In, 18% on Sb, 13% on Mg and 12% on O"}]}, "of_the_largest_n3r_over_the_permittivity": {"light_polarised": "at θ = 87° from z and φ = 60° from x", "field": "at θ = 30° from z and φ = −165° from x", "refractive_index": 1.928, "r_pm_per_V": 2.07, "electrons_part_pm_per_V": 0.16, "ions_part_pm_per_V": 1.92, "clamped_permittivity_along_the_field": 11.7, "vibrations_that_give_most": [{"frequency_cm-1": 305, "part_pm_per_V": 1.23, "kinetic_energy": "65% on Mg and 35% on O"}, {"frequency_cm-1": 261, "part_pm_per_V": 0.75, "kinetic_energy": "46% on Mg, 28% on O and 20% on Sb"}]}, "r_pm_per_V": {"r13": -2.03, "r22": -0.45, "r11": -0.44, "r41": 0.17, "r51": 0.15, "r33": 0.12}, "electrons_parts_pm_per_V": {"r13": 0.12, "r22": -0.42, "r11": -0.31, "r41": 0.0, "r51": 0.12, "r33": 1.06}, "ions_parts_pm_per_V": {"r13": -2.14, "r22": -0.02, "r11": -0.13, "r41": 0.17, "r51": 0.03, "r33": -0.93}, "refractive_indices_for_light_polarised": {"across c": 1.928, "along c": 1.921}}, "structure": {"cell": {"a": 5.248, "c": 14.098}, "sites": [["Mg", "3a", 0, 0, 0], ["Mg", "3a", 0, 0, 0.4945], ["In", "3a", 0, 0, 0.2109], ["Sb", "3a", 0, 0, 0.7011], ["O", "9b", 0.0105, 0.7154, 0.6064], ["O", "9b", 0.0281, 0.345, 0.7673]], "relaxed_in": "r²SCAN", "starting_structure": "a calculated one, made by putting other elements into a structure from the Materials Project or the Crystallography Open Database and relaxing it with the learned potential PET-OMat"}, "ground_state": {"method": "r²SCAN", "program": "dft", "energy_above_hull_meV_per_atom": 0, "magnetic_order": "none"}, "notes_on_the_results": {"notes": ["The electrons' response keeps r²SCAN's own gap, which is about 3.1 eV on its k-mesh, though a mesh can miss the band edges. The cell is clamped, as above its acoustic resonances, so the part that a piezoelectric strain adds is left out.", "The product n³r is largest for about the same light and field as r."]}, "run_times": {"this_property": ["r²SCAN DFPT Raman tensors and χ⁽²⁾ with their ground state (10 atoms, 3×3×3 k-mesh, 5×5×5 k-mesh for the density and further k-points of its own for the field's response): 53 s on 16 vCPUs (AMD EPYC).", "r²SCAN DFPT Γ-point phonons, permittivity and Born charges with their ground state (10 atoms, 98 k-points, further k-points of its own for the field's response): 14 s on 16 vCPUs (AMD EPYC).", "Together these used 18 vCPU-minutes."]}}